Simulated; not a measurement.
{"formula": "FeAs2O7", "space_group": "C2", "property": "orbital make-up of the electronic states", "method": {"name": "r²SCAN+U (U = 2.5 eV on Fe), with Löwdin's projections of the states", "program": "our DFT code", "known_error": "In our tests on eleven compounds of Cr to Ni, VASP's U, which acts on other orbitals than our DFT code's, gave the d states 1 to 9 points more of the valence edge, in one made the lowest empty state another band's, and moved the d states' centre up by up to 0.4 eV and the anion's p down by up to 0.6 in the five where those were compared, while another choice of orbitals often changes a share by 10 to 60% of itself."}, "notes": ["Our DFT code projects the states on free atoms' orbitals, made orthogonal by Löwdin's method, and our own script averages over energy, so counts and shares are approximate.", "A shell's centre is the mean energy of the middle 80% of its filled states, over all its element's atoms, and its marks are the means around their 10% and 90% points. Its count includes its share of the bonds, so a formally empty shell has one too.", "What a shell has below the lowest energy that is counted, as in the 2s bands of N, O and F, is left out, so its count can be short.", "Energies are from the Fermi level, and states are counted down to −12 eV, or −17 for As 4s. A shell may have gaps between its marks, so its centre is a mean and needn't be a level. Weight in a distant band can pull a mark far out, and the centre too.", "The U lowers the filled states of the shell that it acts on and raises the empty ones, so these figures depend on its size.", "Densities of states are of both spins, and are converged to about 5%, except beside narrow peaks and in dips. Those at the Fermi level are averaged over about 0.1 eV, so beside a steep edge they take in its tail.", "The rest of the states lies in shells that aren't named, such as most elements' outer s, or in no orbital, as between the atoms. Most metals' empty p shells aren't projected on, so their neighbours' counts and shares take in part of that weight.", "The remaining notes are on the crystal's structure and ground state.", "r²SCAN+U can choose the wrong magnetic order, or give one to a crystal that really has none."], "caution": "The crystal's structure or ground state is in some doubt; see the notes after the results.", "structure": {"cell": {"a": 6.651, "b": 8.015, "c": 4.711, "beta": 102.81}, "sites": [["Fe", "2a", 0, 0, 0], ["As", "4c", 0.2106, 0.3533, 0.4066], ["O", "2b", 0, 0.4515, 0.5], ["O", "4c", 0.1114, 0.8259, 0.2823], ["O", "4c", 0.1405, 0.1638, 0.2783], ["O", "4c", 0.2426, 0.9906, 0.8434]], "relaxed_in": "r²SCAN+U (U = 2.5 eV on Fe)", "starting_structure": "a calculated one from the Alexandria database"}, "values": {"filled_shells": {"Fe 3d": {"electrons_per_atom": 5.6, "centre_eV": -5.87, "lower_mark_eV": -7.5, "upper_mark_eV": -2.1}, "As 4s": {"electrons_per_atom": 0.5, "centre_eV": -9.15, "lower_mark_eV": -10.2, "upper_mark_eV": -5.7}, "As 4p": {"electrons_per_atom": 1.2, "centre_eV": -5.11, "lower_mark_eV": -7.5, "upper_mark_eV": -2.5}, "O 2p": {"electrons_per_atom": 4.9, "centre_eV": -2.75, "lower_mark_eV": -6.8, "upper_mark_eV": -0.8}}, "states_at_the_fermi_level_per_eV_per_atom": 0.17, "mean_states_per_eV_per_atom_in_ranges_from_the_fermi_level": {"−1.5 to 0 eV": 0.82, "−0.3 to 0 eV": 0.13, "0 to 0.3 eV": 0.23, "0 to 1.5 eV": 0.067}, "shares_at_the_fermi_level_percent": {"O 2p": 77, "Fe 3d": 17, "As 4p": 1, "the rest": 4}, "states_at_the_fermi_level_per_eV_per_atom_of_its_element": {"Fe 3d": 0.29, "As 4s": 0.004, "As 4p": 0.012, "O 2p": 0.19}}, "ground_state": {"method": "r²SCAN+U", "program": "our DFT code", "energy_above_hull_meV_per_atom": 119, "magnetic_order": "ferromagnetic"}, "notes_on_the_results": {"notes": ["Within 1.5 eV of the Fermi level the density of states, per eV and atom and averaged over about 0.1 eV, is highest (1.37) at −0.90 eV. It stays above half of that from −2.03 to −0.53 eV, which reaches beyond those 1.5 eV. Within 1.5 eV of the Fermi level it is lowest (0.000) at +1.30 eV.", "The remaining notes are on the crystal's structure and ground state.", "The electrons with a U may settle in several states, and this is the lowest that a search found in this cell.", "The crystal comes out as a metal with its U, which suits insulators: a U favours moments, and an order of charges or orbitals that would open a gap can be missed."]}, "run_times": {"this_property": ["Our DFT code, r²SCAN+U single point with density of states (10 atoms, 392 k-points, 2,366-point k-mesh for the density of states, spin-polarised): 86 s on 16 vCPUs (AMD EPYC)."]}}